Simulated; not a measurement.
{"formula": "GaAlSb2", "space_group": "P-4m2", "property": "a calculation that gave no result", "of": {"calculation": "a search for hops in a learned potential", "settings": {"ion": "Sb", "by": "interstitial"}}, "method": {"name": "a search for hops in a learned potential, for the crystal as relaxed in r²SCAN+rVV10", "program": "UPET 0.3.1, and the DFT code"}, "notes": ["The remaining notes are on the crystal's structure and ground state.", "Without spin–orbit coupling, a narrow gap in r²SCAN+rVV10 of a compound of Sb, Te, Hg or Tl can be too wide as well as too narrow.", "With spin–orbit coupling a gap in r²SCAN+rVV10 is usually too narrow, so it needn't be nearer the real one than the gap without."], "structure": {"cell": {"a": 4.338, "c": 6.129}, "sites": [["Ga", "1a", 0, 0, 0], ["Al", "1c", 0.5, 0.5, 0.5], ["Sb", "2g", 0, 0.5, 0.2487]], "relaxed_in": "r²SCAN+rVV10", "starting_structure": "an ordered model of a disordered alloy, made by putting other elements into a structure from the Materials Project or the Crystallography Open Database and relaxing it with the learned potential PET-OMat"}, "ground_state": {"method": "r²SCAN+rVV10", "program": "dft", "energy_above_hull_meV_per_atom": 4, "magnetic_order": "none"}, "notes_on_the_results": {"notes": ["No barrier is given for interstitial Sb, since the learned potential PET-MAD lets the extra Sb bond to another, as a neutral atom would and an ion wouldn't, so it may have missed the ion's own hops. So DFT had no sound path to calculate. The search ran in the learned potential PET-MAD, in a supercell of 64 atoms that repeats every 12.3 Å, with the crystal's lattice held. The interstitial and its saddles were then relaxed again in a cell of 320 atoms (22.9 Å), whose energies are given. The potential has no notion of charge. The interstitial can rest in several forms. Form A is a pair of Sb atoms 2.77 Å apart that share one Sb site. Form B, which is 0.21 eV higher, is at (0.32, 0.06, 0.13), with 1 Ga at 2.51 Å and 2 Sb at 2.79 Å (1 atom of Ga has moved 1.1 Å). Form C, which is 0.32 eV higher, is a pair of Sb atoms 2.75 Å apart that share one Sb site. Form D, which is 0.45 eV higher, is at (0.50, 0.00, 0.25), with 2 Al at 2.81 Å and 2 Ga at 2.87 Å. Energies are counted from the interstitial's lowest form. The interstitial's lowest hops are one from form A to form B, in which 2 atoms move together, by 1.96 and 1.52 Å, with its saddle at 0.47 eV; one from form A to form A, in which 3 atoms move together, by 1.57, 1.52 and 1.51 Å, at 0.54 eV; one from form B to form D, of 1.09 Å, at 0.58 eV in the smaller cell; one from form B to form C, in which 2 atoms move together, by 1.67 and 1.49 Å, at 0.61 eV; one from form B to form C, in which 2 atoms move together, by 1.66 and 1.49 Å, at 0.64 eV. A saddle that is given only for the smaller cell couldn't be followed into the larger. Of 40 candidate hops, 27 were followed to a saddle, and 6 of those proved to be several hops in a row. As the potential relaxes them, without DFT, the hops that it followed to a saddle cross the crystal along a, or along a like direction in a separate row at 0.47 eV. That figure doesn't count as a value. As the potential relaxes it, a form of the interstitial has equivalent places 0.5 Å apart, which the search counts as one. No saddle was sought for the step between them, so if the path needs that step, the barrier may be higher. Every barrier, place, length and energy here, but the perfect crystal's, comes from structures that the learned potential relaxed and DFT didn't. In the supercell the potential has 0.47 eV for the saddle that limits its own easiest path, and on the same structures, with no atom moved, a second potential, PET-OMat, has 0.26 eV."]}, "run_times": {"this_calculation": ["The learned potential PET-MAD, relaxations and nudged elastic bands for an interstitial's hops (65 atoms, at least 27 paths, minima and saddles relaxed again with 321 atoms): 41 min on 16 vCPUs (AMD EPYC)."]}}